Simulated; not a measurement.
{"formula": "Cr3B4", "space_group": "Immm", "property": "relaxed structure and ground state", "method": {"name": "vdW-DF-cx", "program": "VASP 6.6.1", "in_general": "The crystal is relaxed with density functional theory in VASP, a plane-wave PAW code, using vdW-DF-cx, a nonlocal van der Waals functional, with spin. DFT starts from a learned potential's guess (PET-MAD or PET-OMat) where that lies near the starting structure, and from the starting structure too where the guess goes far. A few collinear magnetic orders are tried wherever a moment survives, and the relaxation keeps the starting symmetry unless such an order lowers it. All this is at 0 K, for perfectly ordered crystals, without zero-point energy, spin–orbit coupling or a Hubbard U. VASP gives the energies, forces and stresses, and our own optimiser moves the atoms and the cell, with the stress corrected for the finite cutoff."}, "values": {"volume_Å3_per_atom": 7.87, "density_g_per_cm3": 6.01, "formation_energy_eV_per_atom": -0.487, "band_gap_eV": 0.0, "magnetic_order": "none"}, "structure": {"cell": {"a": 2.931, "b": 2.897, "c": 12.975}, "sites": [["Cr", "2a", 0, 0, 0], ["Cr", "4j", 0.5, 0, 0.1863], ["B", "4i", 0, 0, 0.4336], ["B", "4j", 0.5, 0, 0.3595]], "relaxed_in": "vdW-DF-cx", "starting_structure": "a measured one from the Crystallography Open Database", "before_relaxation": {"space_group": "Immm", "cell": {"a": 2.952, "b": 2.986, "c": 13.02}, "sites": [["Cr", "2a", 0, 0, 0], ["Cr", "4j", 0.5, 0, 0.1861], ["B", "4i", 0, 0, 0.4351], ["B", "4j", 0.5, 0, 0.3607]]}}, "measured": ["Measured at an unlisted temperature: a = 2.952 Å, b = 2.986 Å and c = 13.020 Å (Acta Chemica Scandinavica, 1961; COD 1511725). The relaxed volume is 4.0% smaller. In the measured cell, the relaxed fractional coordinates put every atom within 0.02 Å of its measured place."], "notes_on_the_results": {"notes": ["Relaxed Cr₃B₄: space group Immm, 7 atoms in the primitive cell, 7.87 Å³ per atom, 6.01 g/cm³", "Neighbours: Cr1 has 12 B (8 at 2.23 and 4 at 2.33 Å) and 8 Cr (4 at 2.83, 2 at 2.90 and 2 at 2.93 Å). Cr2 has 7 B (2 at 2.13, 4 at 2.14 and 1 at 2.25 Å) and 10 Cr at 2.64 to 2.93 Å. B1 has 3 B (1 at 1.72 and 2 at 1.75 Å) and 6 Cr (2 at 2.13 and 4 at 2.23 Å). B2 has 2 B at 1.75 Å (113° apart) and 7 Cr (4 at 2.14, 1 at 2.25 and 2 at 2.33 Å).", "Formation energy: −0.487 eV per atom, from antiferromagnetic bcc Cr (space group Im-3m) and α-rhombohedral B (space group R-3m).", "Magnetism: no moments. No lower state came from starting with parallel or opposed spins. The first, coarse run had moments, which died in the relaxation.", "Band gap (vdW-DF-cx): none, so it is a metal. The density of states at the Fermi level, averaged over about 0.1 eV, is 0.66 per eV per atom."]}, "run_times": {"this_calculation": ["VASP, vdW-DF-cx single point, 23 runs: from 23 s (7 atoms, 480 k-points, light settings) to 8.9 min (14 atoms, 240 k-points, spin-polarised, light settings) on 16 vCPUs, summing to 47 min.", "The learned potential PET-OMat, finite-difference Hessian to precondition DFT's relaxation, 6 runs: from 8 s (7 atoms) to 14 s (14 atoms) on 4 vCPUs (AMD EPYC), summing to 61 s.", "VASP, vdW-DF-cx relaxation, 6 runs: from 2.0 min (7 atoms, 800 k-points, 3 steps) to 30 min (14 atoms, 192 k-points, spin-polarised, 6 steps) on 16 vCPUs, summing to 66 min.", "VASP, vdW-DF-cx single point with band energies (7 atoms, 800 k-points, bands at 327 k-points): 63 s on 16 vCPUs (AMD EPYC).", "Together these used 30 vCPU-hours."]}}